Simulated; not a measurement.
{"formula": "Na2Ba4Mo2O11", "space_group": "Amm2", "property": "spin–orbit splittings at the band edges", "method": {"name": "r²SCAN with spin–orbit coupling", "program": "dft", "known_error": "In our tests on 11 semiconductors with no atom heavier than tellurium, r²SCAN's split-off energies were typically 5% under the measured ones (in Carrier and Wei, arXiv:cond-mat/0403409), while its gaps are usually too narrow, and its spin splittings have had only one test against measurement (Sakano et al., arXiv:1205.3005)."}, "notes": ["The bands, and so the gap, were made self-consistent with spin–orbit coupling, with no atom moved.", "Coordinates of k are in the reciprocal axes of the conventional cell.", "The remaining notes are on the crystal's structure and ground state.", "In a wide-gap oxide of Ti, V, Nb, Ta, Mo or W, the gap in r²SCAN is typically 0 to 15% below the measured edge of absorption, by our tests."], "structure": {"cell": {"a": 8.526, "b": 8.273, "c": 8.37}, "sites": [["Na", "2a", 0, 0, 0], ["Na", "2b", 0.5, 0, 0.4697], ["Ba", "8f", 0.2226, 0.2462, 0.2555], ["Mo", "2a", 0, 0, 0.5063], ["Mo", "2b", 0.5, 0, 0.9904], ["O", "2a", 0, 0, 0.273], ["O", "2a", 0, 0, 0.7309], ["O", "2b", 0.5, 0, 0.2043], ["O", "4c", 0.2294, 0, 0.5075], ["O", "4c", 0.2777, 0, 0.9747], ["O", "4d", 0, 0.23, 0.498], ["O", "4e", 0.5, 0.2004, 0.8932]], "relaxed_in": "r²SCAN", "starting_structure": "a guess, made by putting other elements into another crystal's structure, and relaxing or resizing it with learned potentials"}, "values": {"r²SCAN_gap_without_the_coupling_eV": 3.0, "r²SCAN_gap_with_the_coupling_eV": 2.99, "valence_top_at": "Γ", "conduction_bottom_at": "near k = (0.01, 0.96, 0)", "valence_spin_splitting_meV": 0, "valence_spin_splitting_coefficient_α_eV_Å": 0.05, "conduction_spin_splitting_meV": 5, "conduction_spin_splitting_coefficient_α_eV_Å": 0.08}, "ground_state": {"method": "r²SCAN", "program": "dft", "energy_above_hull_meV_per_atom": 0, "magnetic_order": "none"}, "notes_on_the_results": {"notes": ["Without the coupling, neither edge is a threefold level that lies clear of the other bands, so no split-off energy is given.", "Spins at the valence edge: the band's two branches lie within 1 meV of each other. Near Γ they part by 2αk, with a linear coefficient α of 0.05 eV Å along [0 1 0] and next to nothing across it. The spins keep mostly to one axis, along [1 0 0]. Their component along it makes up 94% of their squared length, with each direction of k weighted by its splitting squared. Rashba's pattern makes up 26% of the spins' squared length, with the same weights.", "Spins at the conduction edge: the band's two branches lie 4.8 meV apart. The edge lies 0.032 Å⁻¹ from the zone-boundary point k = (0, 0, 1), where time reversal makes them meet, and 1.3 meV lower than the band there. Near that point they part by 2αk, with a linear coefficient α of 0.08 eV Å along [0 1 0], under 0.05 along [1 0 0], and next to nothing at right angles to both. The spins keep mostly to one axis, along [1 0 0]. Their component along it makes up 93% of their squared length, with each direction of k weighted by its splitting squared. Rashba's pattern makes up 75% of the spins' squared length, with the same weights."]}, "run_times": {"this_property": ["r²SCAN+SOC single point with band energies (19 atoms, 32 k-points, with a search for the band edges over many further k-points): 54 s on 16 vCPUs (AMD EPYC)."]}}